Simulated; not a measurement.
{"formula": "Ba3Zr2O6", "space_group": "I4/mmm", "property": "band gap", "method": {"name": "HSE06, without phonons or spin–orbit coupling", "program": "dft", "known_error": "In our tests HSE06 closed several narrow gaps, of up to 0.3 eV, and an optical one of 0.75 eV. A zero can also be false where the real crystal has a lower symmetry."}, "notes": ["The calculation keeps the crystal's symmetry, so it could miss a gap that needs orbitals or charges to order, or atoms to pair."], "caution": "The crystal's structure or ground state is in some doubt; see the notes after the results.", "structure": {"cell": {"a": 4.203, "c": 21.798}, "sites": [["Ba", "2a", 0, 0, 0], ["Ba", "4e", 0, 0, 0.185], ["Zr", "4e", 0, 0, 0.402], ["O", "4e", 0, 0, 0.3066], ["O", "8g", 0, 0.5, 0.0953]], "relaxed_in": "r²SCAN", "starting_structure": "a calculated one from the Alexandria database"}, "values": {"band_gap_eV": 0.0}, "ground_state": {"method": "r²SCAN", "program": "dft", "energy_above_hull_meV_per_atom": 102, "band_gap_eV": 0.0, "magnetic_order": "none"}, "notes_on_the_results": {"notes": ["The valence and conduction bands overlap, by at least 0.17 eV.", "The remaining notes are on the crystal's structure and ground state.", "The ground state's bands, in r²SCAN, touch or overlap only slightly, and that functional can close a real gap."]}, "run_times": {"this_property": ["HSE06 single point with band energies (11 atoms, 147 k-points, bands at 4 k-points): 3.7 min on 16 vCPUs (Intel Xeon)."]}}